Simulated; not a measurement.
{"material": "amorphous Al₀.₈Er₀.₂O₁.₅ on 4H-SiC", "family": "amorphous insulators on GaN and silicon carbide", "design": {"channel": "4H-SiC", "host": "Al", "guest": "Er", "share": 0.2, "nitrogen": 0}, "what": "one periodic stack of amorphous Al₀.₈Er₀.₂O₁.₅ and 4H-SiC(0001), with two interfaces", "formula": "Al35Er9C120H24O78Si120", "method": "Quenched from the melt with the learned potential PET-MAD, and partly relaxed in r²SCAN (our DFT code) with the channel's inner planes held. The barriers use this stack's line-up, HSE06 edges for the channel, and dielectric-dependent PBE0 edges for the vibrating glass. The channel is two mirrored halves, whose backs are capped with hydrogen and face each other across a gap.", "check_against_measurements": {"summary": "Barriers for holes were compared with 18 photoemission values from three groups, mostly of simple oxides on GaN. A change of insulator within one group's values was 0.63 eV off, against 1.03 eV for predicting no change, but among the metal oxides alone it was hardly better than predicting no change. Barriers for electrons failed the same check (1.6 eV off, no better than no change), and oxynitrides, the interface's own dipole and the other properties are unchecked.", "properties": {"barrier for holes": {"bar": "missed, with an error in a change of 0.63 eV, where 0.5 was allowed and predicting no change gives 1.03", "least_change_taken_as_resolved": "0.65 eV"}}, "failed": {"barrier for electrons": "an error in a change of 1.63 eV, against a bar of 0.50 and 1.60 for predicting no change"}}, "known_limit": "Against 12 measured cases on GaN and SiC, ten of this method's conduction edges were within about 0.8 eV, as often high as low. MgO's was about 3 eV too low, and that of an oxide of Al and Ti 1.5 eV too high. So a change in the barrier for electrons between insulators was no better than predicting none. Where our DFT code holds a lanthanide's 4f shell in the core, it uses pslibrary's PAW files with an added f projector. That projector was set by agreement with VASP, so a repeat in VASP isn't wholly independent.", "caveats": ["The learned potential treated Er as Y. DFT has Er with its 4f shell in the core, so the edges leave out any 4f levels.", "By our own rule, a cell is partly crystallised if its cations' strongest Bragg peak is over half a perfect crystal's. Glassy ones have 0.15 to 0.4 of it, and some lie between.", "The hybrid's gaps of these glasses can miss those of real films by about 2 eV either way. Silica's is 9.9 eV against a measured 8.9 (Afanas'ev and Stesmans, 2000), and MgO's barriers on GaN are 2.3 eV for holes and 0.1 for electrons, against a measured 1.2 and 2.8 (Supardan and colleagues, 2019)."], "against_photoemission": "This very pair wasn't compared. In the check's Al₂O₃ on 4H-SiC, the insulator's conduction edge over the channel's valence edge is 0.82 eV below one group's measured value, and the barrier for holes is 0.71 eV above one group's measured value. This design may miss by another amount.", "quench_ps": 13.8, "partly_crystallised": false, "strongest_bragg_peak_of_the_cations": 0.211, "barriers_ev": {"electrons": 1.174, "holes": 2.517}, "r2scan_gap_at_one_k_point_ev": 2.639, "largest_force_left_ev_angstrom": 0.04, "structure_from_learned_potential": {"lattice_angstrom": [[9.228, 5.328, 0.0], [-9.228, 5.328, 0.0], [0.0, 0.0, 44.993]], "sites_fractional": [["Si", 0.9959, 0.5049, 0.6076], ["Si", 0.1647, 0.8417, 0.6109], ["Si", 0.9976, 0.0044, 0.6102], ["Si", 0.1612, 0.3377, 0.6064], ["Si", 0.3344, 0.6703, 0.6093], ["Si", 0.3349, 0.1756, 0.61], ["Si", 0.4953, 0.5031, 0.6084], ["Si", 0.6669, 0.84, 0.6108], ["Si", 0.4966, 0.0023, 0.608], ["Si", 0.662, 0.3415, 0.6083], ["Si", 0.8389, 0.6748, 0.6101], ["Si", 0.8358, 0.1765, 0.6115], ["C", 0.1676, 0.6735, 0.5969], ["C", 0.3311, 0.0055, 0.5957], ["C", 0.1656, 0.1704, 0.5958], ["C", 0.3318, 0.5053, 0.5942], ["C", 0.4993, 0.8358, 0.5949], ["C", 0.4971, 0.3387, 0.5941], ["C", 0.668, 0.6714, 0.5973], ["C", 0.832, 0.0066, 0.5965], ["C", 0.6654, 0.1722, 0.5967], ["C", 0.8311, 0.5062, 0.5945], ["C", 0.0001, 0.8387, 0.5951], ["C", 0.996, 0.3385, 0.5937], ["Si", 0.1673, 0.6683, 0.5537], ["Si", 0.3324, 0.0009, 0.5535], ["Si", 0.1664, 0.1666, 0.5535], ["Si", 0.3333, 0.5012, 0.5526], ["Si", 0.4999, 0.8334, 0.5531], ["Si", 0.4992, 0.334, 0.5528], ["Si", 0.6674, 0.6677, 0.5539], ["Si", 0.833, 0.0014, 0.554], ["Si", 0.6669, 0.1677, 0.5538], ["Si", 0.8327, 0.5012, 0.5529], ["Si", 0.9999, 0.834, 0.5534], ["Si", 0.9986, 0.3336, 0.5526], ["C", 0.1667, 0.5, 0.5392], ["C", 0.3333, 0.8333, 0.5392], ["C", 0.1667, 1.0, 0.5392], ["C", 0.3333, 0.3333, 0.5392], ["C", 0.5, 0.6667, 0.5392], ["C", 0.5, 0.1667, 0.5392], ["C", 0.6667, 0.5, 0.5392], ["C", 0.8333, 0.8333, 0.5392], ["C", 0.6667, 1.0, 0.5392], ["C", 0.8333, 0.3333, 0.5392], ["C", 0.0, 0.6667, 0.5392], ["C", 0.0, 0.1667, 0.5392], ["Si", 0.1667, 0.5, 0.4972], ["Si", 0.3333, 0.8333, 0.4972], ["Si", 0.1667, 1.0, 0.4972], ["Si", 0.3333, 0.3333, 0.4972], ["Si", 0.5, 0.6667, 0.4972], ["Si", 0.5, 0.1667, 0.4972], ["Si", 0.6667, 0.5, 0.4972], ["Si", 0.8333, 0.8333, 0.4972], ["Si", 0.6667, 1.0, 0.4972], ["Si", 0.8333, 0.3333, 0.4972], ["Si", 0.0, 0.6667, 0.4972], ["Si", 0.0, 0.1667, 0.4972], ["C", 0.1667, 0.6667, 0.4831], ["C", 0.3333, 0.0, 0.4831], ["C", 0.1667, 0.1667, 0.4831], ["C", 0.3333, 0.5, 0.4831], ["C", 0.5, 0.8333, 0.4831], ["C", 0.5, 0.3333, 0.4831], ["C", 0.6667, 0.6667, 0.4831], ["C", 0.8333, 0.0, 0.4831], ["C", 0.6667, 0.1667, 0.4831], ["C", 0.8333, 0.5, 0.4831], ["C", 0.0, 0.8333, 0.4831], ["C", 0.0, 0.3333, 0.4831], ["Si", 0.1667, 0.6667, 0.4412], ["Si", 0.3333, 0.0, 0.4412], ["Si", 0.1667, 0.1667, 0.4412], ["Si", 0.3333, 0.5, 0.4412], ["Si", 0.5, 0.8333, 0.4412], ["Si", 0.5, 0.3333, 0.4412], ["Si", 0.6667, 0.6667, 0.4412], ["Si", 0.8333, 0.0, 0.4412], ["Si", 0.6667, 0.1667, 0.4412], ["Si", 0.8333, 0.5, 0.4412], ["Si", 0.0, 0.8333, 0.4412], ["Si", 0.0, 0.3333, 0.4412], ["C", 1.0, 0.5, 0.4273], ["C", 0.1667, 0.8333, 0.4273], ["C", 0.0, 0.0, 0.4273], ["C", 0.1667, 0.3333, 0.4273], ["C", 0.3333, 0.6667, 0.4273], ["C", 0.3333, 0.1667, 0.4273], ["C", 0.5, 0.5, 0.4273], ["C", 0.6667, 0.8333, 0.4273], ["C", 0.5, 1.0, 0.4273], ["C", 0.6667, 0.3333, 0.4273], ["C", 0.8333, 0.6667, 0.4273], ["C", 0.8333, 0.1667, 0.4273], ["Si", 1.0, 0.5, 0.3852], ["Si", 0.1667, 0.8333, 0.3852], ["Si", 0.0, 0.0, 0.3852], ["Si", 0.1667, 0.3333, 0.3852], ["Si", 0.3333, 0.6667, 0.3852], ["Si", 0.3333, 0.1667, 0.3852], ["Si", 0.5, 0.5, 0.3852], ["Si", 0.6667, 0.8333, 0.3852], ["Si", 0.5, 1.0, 0.3852], ["Si", 0.6667, 0.3333, 0.3852], ["Si", 0.8333, 0.6667, 0.3852], ["Si", 0.8333, 0.1667, 0.3852], ["C", 0.1667, 0.6667, 0.3712], ["C", 0.3333, 0.0, 0.3712], ["C", 0.1667, 0.1667, 0.3712], ["C", 0.3333, 0.5, 0.3712], ["C", 0.5, 0.8333, 0.3712], ["C", 0.5, 0.3333, 0.3712], ["C", 0.6667, 0.6667, 0.3712], ["C", 0.8333, 0.0, 0.3712], ["C", 0.6667, 0.1667, 0.3712], ["C", 0.8333, 0.5, 0.3712], ["C", 0.0, 0.8333, 0.3712], ["C", 0.0, 0.3333, 0.3712], ["H", 0.1667, 0.6667, 0.3474], ["H", 0.3333, 0.0, 0.3474], ["H", 0.1667, 0.1667, 0.3474], ["H", 0.3333, 0.5, 0.3474], ["H", 0.5, 0.8333, 0.3474], ["H", 0.5, 0.3333, 0.3474], ["H", 0.6667, 0.6667, 0.3474], ["H", 0.8333, 0.0, 0.3474], ["H", 0.6667, 0.1667, 0.3474], ["H", 0.8333, 0.5, 0.3474], ["H", 0.0, 0.8333, 0.3474], ["H", 0.0, 0.3333, 0.3474], ["Si", 0.0081, 0.4996, 0.9992], ["Si", 0.1707, 0.8348, 0.0018], ["Si", 0.0018, 0.9957, 0.9994], ["Si", 0.1749, 0.3323, 0.9977], ["Si", 0.3376, 0.6645, 0.9997], ["Si", 0.3328, 0.1635, 0.9999], ["Si", 0.5023, 0.5009, 0.0021], ["Si", 0.6672, 0.832, 0.9992], ["Si", 0.501, 0.9975, 0.0006], ["Si", 0.6692, 0.3356, 0.0008], ["Si", 0.8372, 0.6662, 0.0034], ["Si", 0.8372, 0.1678, 0.9977], ["C", 0.1717, 0.6674, 0.0133], ["C", 0.336, 0.0002, 0.0147], ["C", 0.1672, 0.1647, 0.0132], ["C", 0.335, 0.4993, 0.0141], ["C", 0.5014, 0.8312, 0.014], ["C", 0.5002, 0.3317, 0.014], ["C", 0.6698, 0.6673, 0.0149], ["C", 0.8353, 0.9996, 0.0125], ["C", 0.6692, 0.167, 0.0128], ["C", 0.8392, 0.4989, 0.0144], ["C", 0.0038, 0.8327, 0.015], ["C", 0.0059, 0.3324, 0.0124], ["Si", 0.1676, 0.6666, 0.056], ["Si", 0.3338, 0.0002, 0.0564], ["Si", 0.1663, 0.1667, 0.0556], ["Si", 0.333, 0.4997, 0.0561], ["Si", 0.5001, 0.8327, 0.056], ["Si", 0.4997, 0.3326, 0.0562], ["Si", 0.667, 0.6672, 0.0566], ["Si", 0.8337, 0.0004, 0.0552], ["Si", 0.6674, 0.1668, 0.0555], ["Si", 0.8346, 0.4994, 0.0564], ["Si", 0.0008, 0.8337, 0.0567], ["Si", 0.0011, 0.3328, 0.0551], ["C", 0.1667, 0.5, 0.0698], ["C", 0.3333, 0.8333, 0.0698], ["C", 0.1667, 1.0, 0.0698], ["C", 0.3333, 0.3333, 0.0698], ["C", 0.5, 0.6667, 0.0698], ["C", 0.5, 0.1667, 0.0698], ["C", 0.6667, 0.5, 0.0698], ["C", 0.8333, 0.8333, 0.0698], ["C", 0.6667, 1.0, 0.0698], ["C", 0.8333, 0.3333, 0.0698], ["C", 0.0, 0.6667, 0.0698], ["C", 0.0, 0.1667, 0.0698], ["Si", 0.1667, 0.5, 0.1119], ["Si", 0.3333, 0.8333, 0.1119], ["Si", 0.1667, 1.0, 0.1119], ["Si", 0.3333, 0.3333, 0.1119], ["Si", 0.5, 0.6667, 0.1119], ["Si", 0.5, 0.1667, 0.1119], ["Si", 0.6667, 0.5, 0.1119], ["Si", 0.8333, 0.8333, 0.1119], ["Si", 0.6667, 1.0, 0.1119], ["Si", 0.8333, 0.3333, 0.1119], ["Si", 0.0, 0.6667, 0.1119], ["Si", 0.0, 0.1667, 0.1119], ["C", 0.1667, 0.6667, 0.1259], ["C", 0.3333, 0.0, 0.1259], ["C", 0.1667, 0.1667, 0.1259], ["C", 0.3333, 0.5, 0.1259], ["C", 0.5, 0.8333, 0.1259], ["C", 0.5, 0.3333, 0.1259], ["C", 0.6667, 0.6667, 0.1259], ["C", 0.8333, 0.0, 0.1259], ["C", 0.6667, 0.1667, 0.1259], ["C", 0.8333, 0.5, 0.1259], ["C", 0.0, 0.8333, 0.1259], ["C", 0.0, 0.3333, 0.1259], ["Si", 0.1667, 0.6667, 0.1679], ["Si", 0.3333, 0.0, 0.1679], ["Si", 0.1667, 0.1667, 0.1679], ["Si", 0.3333, 0.5, 0.1679], ["Si", 0.5, 0.8333, 0.1679], ["Si", 0.5, 0.3333, 0.1679], ["Si", 0.6667, 0.6667, 0.1679], ["Si", 0.8333, 0.0, 0.1679], ["Si", 0.6667, 0.1667, 0.1679], ["Si", 0.8333, 0.5, 0.1679], ["Si", 0.0, 0.8333, 0.1679], ["Si", 0.0, 0.3333, 0.1679], ["C", 1.0, 0.5, 0.1818], ["C", 0.1667, 0.8333, 0.1818], ["C", 0.0, 0.0, 0.1818], ["C", 0.1667, 0.3333, 0.1818], ["C", 0.3333, 0.6667, 0.1818], ["C", 0.3333, 0.1667, 0.1818], ["C", 0.5, 0.5, 0.1818], ["C", 0.6667, 0.8333, 0.1818], ["C", 0.5, 1.0, 0.1818], ["C", 0.6667, 0.3333, 0.1818], ["C", 0.8333, 0.6667, 0.1818], ["C", 0.8333, 0.1667, 0.1818], ["Si", 1.0, 0.5, 0.2238], ["Si", 0.1667, 0.8333, 0.2238], ["Si", 0.0, 0.0, 0.2238], ["Si", 0.1667, 0.3333, 0.2238], ["Si", 0.3333, 0.6667, 0.2238], ["Si", 0.3333, 0.1667, 0.2238], ["Si", 0.5, 0.5, 0.2238], ["Si", 0.6667, 0.8333, 0.2238], ["Si", 0.5, 1.0, 0.2238], ["Si", 0.6667, 0.3333, 0.2238], ["Si", 0.8333, 0.6667, 0.2238], ["Si", 0.8333, 0.1667, 0.2238], ["C", 0.1667, 0.6667, 0.2379], ["C", 0.3333, 0.0, 0.2379], ["C", 0.1667, 0.1667, 0.2379], ["C", 0.3333, 0.5, 0.2379], ["C", 0.5, 0.8333, 0.2379], ["C", 0.5, 0.3333, 0.2379], ["C", 0.6667, 0.6667, 0.2379], ["C", 0.8333, 0.0, 0.2379], ["C", 0.6667, 0.1667, 0.2379], ["C", 0.8333, 0.5, 0.2379], ["C", 0.0, 0.8333, 0.2379], ["C", 0.0, 0.3333, 0.2379], ["H", 0.1667, 0.6667, 0.2616], ["H", 0.3333, 0.0, 0.2616], ["H", 0.1667, 0.1667, 0.2616], ["H", 0.3333, 0.5, 0.2616], ["H", 0.5, 0.8333, 0.2616], ["H", 0.5, 0.3333, 0.2616], ["H", 0.6667, 0.6667, 0.2616], ["H", 0.8333, 0.0, 0.2616], ["H", 0.6667, 0.1667, 0.2616], ["H", 0.8333, 0.5, 0.2616], ["H", 0.0, 0.8333, 0.2616], ["H", 0.0, 0.3333, 0.2616], ["O", 0.3216, 0.6634, 0.8581], ["O", 0.8354, 0.6644, 0.9662], ["O", 0.4553, 0.0692, 0.7408], ["O", 0.4769, 0.8937, 0.6979], ["Er", 0.5962, 0.0888, 0.8194], ["O", 0.2708, 0.3681, 0.8601], ["Al", 0.0218, 0.989, 0.7219], ["Al", 0.895, 0.1756, 0.7445], ["O", 0.1402, 0.972, 0.6974], ["O", 0.0181, 0.1576, 0.8406], ["O", 0.3922, 0.3669, 0.9167], ["O", 0.8562, 0.2049, 0.6472], ["O", 0.6236, 0.2075, 0.9041], ["O", 0.8084, 0.0042, 0.8723], ["Al", 0.7332, 0.5819, 0.8373], ["O", 0.1983, 0.5055, 0.9126], ["Al", 0.5246, 0.9461, 0.7352], ["Al", 0.5043, 0.8436, 0.6626], ["O", 0.6556, 0.3699, 0.6443], ["O", 0.2442, 0.4372, 0.748], ["O", 0.5692, 0.8776, 0.8146], ["O", 0.0006, 0.2195, 0.7782], ["O", 0.5711, 0.4822, 0.8589], ["Al", 0.8823, 0.9421, 0.8444], ["Er", 0.8774, 0.0198, 0.9239], ["O", 0.8669, 0.9406, 0.8043], ["O", 0.8062, 0.3354, 0.803], ["Al", 0.5176, 0.7977, 0.9354], ["Al", 0.0924, 0.4096, 0.7707], ["Er", 0.6583, 0.8117, 0.7788], ["O", 0.1067, 0.5271, 0.7992], ["O", 0.4916, 0.2382, 0.6949], ["O", 0.7177, 0.0283, 0.7465], ["Al", 0.4356, 0.4947, 0.7559], ["O", 0.6723, 0.5201, 0.6891], ["O", 0.6778, 0.3654, 0.9644], ["Al", 0.8045, 0.5005, 0.6656], ["O", 0.9219, 0.8437, 0.914], ["O", 0.6503, 0.8401, 0.6469], ["Al", 0.037, 0.0909, 0.7944], ["Er", 0.4176, 0.3719, 0.822], ["O", 0.8395, 0.1767, 0.9616], ["O", 0.2185, 0.1607, 0.8074], ["O", 0.3519, 0.6674, 0.6479], ["O", 0.1694, 0.8407, 0.9639], ["O", 0.7977, 0.7534, 0.8512], ["O", 0.3363, 0.8063, 0.9198], ["Al", 0.917, 0.2132, 0.8627], ["O", 0.6665, 0.5193, 0.8018], ["O", 0.2098, 0.3387, 0.9616], ["O", 0.653, 0.8252, 0.9633], ["O", 0.4859, 0.9924, 0.8691], ["Al", 0.9899, 0.7964, 0.9442], ["O", 0.8572, 0.4023, 0.6908], ["Al", 0.6773, 0.0757, 0.8869], ["O", 0.1997, 0.8302, 0.8663], ["Al", 0.9788, 0.366, 0.6665], ["Al", 0.3439, 0.8128, 0.8789], ["O", 0.3214, 0.0611, 0.9141], ["O", 0.8832, 0.2187, 0.9021], ["O", 0.4651, 0.4891, 0.6448], ["Al", 0.6698, 0.5191, 0.95], ["O", 0.4818, 0.9797, 0.9646], ["O", 0.3588, 0.1928, 0.6462], ["O", 0.8872, 0.6228, 0.7323], ["Al", 0.4561, 0.1327, 0.8865], ["O", 0.1204, 0.1482, 0.9042], ["Er", 0.9712, 0.7402, 0.8789], ["O", 0.1386, 0.4442, 0.6895], ["O", 0.7459, 0.1889, 0.8532], ["O", 0.0717, 0.0075, 0.76], ["O", 0.0322, 0.6693, 0.9211], ["O", 0.4494, 0.8055, 0.7611], ["O", 0.42, 0.3177, 0.7529], ["O", 0.0265, 0.5058, 0.9627], ["O", 0.9562, 0.3679, 0.743], ["O", 0.0296, 0.4099, 0.8564], ["Al", 0.7529, 0.6551, 0.7174], ["O", 0.6943, 0.3515, 0.7482], ["Al", 0.2995, 0.4827, 0.6636], ["Er", 0.3485, 0.0215, 0.6783], ["O", 0.1575, 0.8557, 0.6475], ["Al", 0.3377, 0.4857, 0.9368], ["Al", 0.4952, 0.372, 0.6709], ["O", 0.0682, 0.966, 0.8529], ["Al", 0.5234, 0.2585, 0.732], ["O", 0.1533, 0.3551, 0.6421], ["Al", 0.5407, 0.5134, 0.8961], ["Al", 0.0002, 0.8625, 0.6682], ["Al", 0.2659, 0.1894, 0.9289], ["Al", 0.2327, 0.9729, 0.8419], ["O", 0.9751, 0.5027, 0.6439], ["O", 0.0225, 0.1638, 0.7188], ["O", 0.4888, 0.6347, 0.9153], ["Al", 0.1842, 0.3426, 0.7132], ["O", 0.4805, 0.9786, 0.6443], ["O", 0.0018, 0.9701, 0.9635], ["Er", 0.3001, 0.0713, 0.7744], ["O", 0.3458, 0.3924, 0.6926], ["O", 0.5122, 0.5095, 0.9655], ["O", 0.5131, 0.2283, 0.8006], ["Er", 0.8265, 0.34, 0.9304], ["Al", 0.165, 0.1697, 0.8649], ["Al", 0.2081, 0.4855, 0.872], ["O", 0.8663, 0.6811, 0.6478], ["O", 0.6085, 0.6363, 0.742], ["Al", 0.1675, 0.6304, 0.9351], ["O", 0.4312, 0.5596, 0.793], ["O", 0.8715, 0.8372, 0.7033], ["Al", 0.6806, 0.3746, 0.7871], ["O", 0.3458, 0.153, 0.8587], ["O", 0.3361, 0.6516, 0.9618], ["O", 0.3239, 0.1424, 0.9637], ["O", 0.6361, 0.9492, 0.9154], ["O", 0.3098, 0.9329, 0.8107], ["Al", 0.9525, 0.4574, 0.8257], ["Er", 0.3428, 0.7195, 0.8055], ["Al", 0.8617, 0.452, 0.7282], ["O", 0.6978, 0.53, 0.9128], ["O", 0.8884, 0.5635, 0.8431], ["O", 0.9911, 0.9908, 0.6459], ["Al", 0.3381, 0.9631, 0.9434]]}, "structure_after_r2scan": {"lattice_angstrom": [[9.228, 5.328, 0.0], [-9.228, 5.328, 0.0], [0.0, 0.0, 44.993]], "sites_fractional": [["Si", 0.9957, 0.5026, 0.6077], ["Si", 0.1645, 0.8395, 0.6107], ["Si", 0.997, 0.0018, 0.6103], ["Si", 0.1612, 0.3361, 0.6064], ["Si", 0.3339, 0.6677, 0.6092], ["Si", 0.3351, 0.1727, 0.6099], ["Si", 0.4948, 0.5004, 0.6085], ["Si", 0.6665, 0.8382, 0.6108], ["Si", 0.4962, 0.0001, 0.6081], ["Si", 0.6621, 0.3394, 0.6083], ["Si", 0.8384, 0.6725, 0.6101], ["Si", 0.8356, 0.174, 0.6113], ["C", 0.1671, 0.6712, 0.597], ["C", 0.3312, 0.0034, 0.5956], ["C", 0.1654, 0.1687, 0.596], ["C", 0.3318, 0.5032, 0.5941], ["C", 0.4988, 0.8341, 0.595], ["C", 0.4972, 0.3368, 0.5941], ["C", 0.6673, 0.6695, 0.5975], ["C", 0.8319, 0.0045, 0.5964], ["C", 0.665, 0.1701, 0.5968], ["C", 0.8311, 0.5042, 0.5945], ["C", 0.9996, 0.8367, 0.5951], ["C", 0.9962, 0.3368, 0.5937], ["Si", 0.1672, 0.6678, 0.5537], ["Si", 0.3324, 0.0005, 0.5535], ["Si", 0.1664, 0.1663, 0.5536], ["Si", 0.3333, 0.5009, 0.5527], ["Si", 0.4998, 0.833, 0.5532], ["Si", 0.4992, 0.3336, 0.5528], ["Si", 0.6673, 0.6673, 0.554], ["Si", 0.833, 0.001, 0.554], ["Si", 0.6668, 0.1672, 0.5538], ["Si", 0.8327, 0.5009, 0.5529], ["Si", 0.9998, 0.8337, 0.5534], ["Si", 0.9986, 0.3333, 0.5526], ["C", 0.1667, 0.5, 0.5392], ["C", 0.3333, 0.8333, 0.5392], ["C", 0.1667, 1.0, 0.5392], ["C", 0.3333, 0.3333, 0.5392], ["C", 0.5, 0.6667, 0.5392], ["C", 0.5, 0.1667, 0.5392], ["C", 0.6667, 0.5, 0.5392], ["C", 0.8333, 0.8333, 0.5392], ["C", 0.6667, 1.0, 0.5392], ["C", 0.8333, 0.3333, 0.5392], ["C", 0.0, 0.6667, 0.5392], ["C", 0.0, 0.1667, 0.5392], ["Si", 0.1667, 0.5, 0.4972], ["Si", 0.3333, 0.8333, 0.4972], ["Si", 0.1667, 1.0, 0.4972], ["Si", 0.3333, 0.3333, 0.4972], ["Si", 0.5, 0.6667, 0.4972], ["Si", 0.5, 0.1667, 0.4972], ["Si", 0.6667, 0.5, 0.4972], ["Si", 0.8333, 0.8333, 0.4972], ["Si", 0.6667, 1.0, 0.4972], ["Si", 0.8333, 0.3333, 0.4972], ["Si", 0.0, 0.6667, 0.4972], ["Si", 0.0, 0.1667, 0.4972], ["C", 0.1667, 0.6667, 0.4831], ["C", 0.3333, 0.0, 0.4831], ["C", 0.1667, 0.1667, 0.4831], ["C", 0.3333, 0.5, 0.4831], ["C", 0.5, 0.8333, 0.4831], ["C", 0.5, 0.3333, 0.4831], ["C", 0.6667, 0.6667, 0.4831], ["C", 0.8333, 0.0, 0.4831], ["C", 0.6667, 0.1667, 0.4831], ["C", 0.8333, 0.5, 0.4831], ["C", 0.0, 0.8333, 0.4831], ["C", 0.0, 0.3333, 0.4831], ["Si", 0.1667, 0.6667, 0.4412], ["Si", 0.3333, 0.0, 0.4412], ["Si", 0.1667, 0.1667, 0.4412], ["Si", 0.3333, 0.5, 0.4412], ["Si", 0.5, 0.8333, 0.4412], ["Si", 0.5, 0.3333, 0.4412], ["Si", 0.6667, 0.6667, 0.4412], ["Si", 0.8333, 0.0, 0.4412], ["Si", 0.6667, 0.1667, 0.4412], ["Si", 0.8333, 0.5, 0.4412], ["Si", 0.0, 0.8333, 0.4412], ["Si", 0.0, 0.3333, 0.4412], ["C", 1.0, 0.5, 0.4273], ["C", 0.1667, 0.8333, 0.4273], ["C", 0.0, 0.0, 0.4273], ["C", 0.1667, 0.3333, 0.4273], ["C", 0.3333, 0.6667, 0.4273], ["C", 0.3333, 0.1667, 0.4273], ["C", 0.5, 0.5, 0.4273], ["C", 0.6667, 0.8333, 0.4273], ["C", 0.5, 1.0, 0.4273], ["C", 0.6667, 0.3333, 0.4273], ["C", 0.8333, 0.6667, 0.4273], ["C", 0.8333, 0.1667, 0.4273], ["Si", 1.0, 0.5, 0.3852], ["Si", 0.1667, 0.8333, 0.3852], ["Si", 0.0, 0.0, 0.3852], ["Si", 0.1667, 0.3333, 0.3852], ["Si", 0.3333, 0.6667, 0.3852], ["Si", 0.3333, 0.1667, 0.3852], ["Si", 0.5, 0.5, 0.3852], ["Si", 0.6667, 0.8333, 0.3852], ["Si", 0.5, 1.0, 0.3852], ["Si", 0.6667, 0.3333, 0.3852], ["Si", 0.8333, 0.6667, 0.3852], ["Si", 0.8333, 0.1667, 0.3852], ["C", 0.1667, 0.6667, 0.3712], ["C", 0.3333, 0.0, 0.3712], ["C", 0.1667, 0.1667, 0.3712], ["C", 0.3333, 0.5, 0.3712], ["C", 0.5, 0.8333, 0.3712], ["C", 0.5, 0.3333, 0.3712], ["C", 0.6667, 0.6667, 0.3712], ["C", 0.8333, 0.0, 0.3712], ["C", 0.6667, 0.1667, 0.3712], ["C", 0.8333, 0.5, 0.3712], ["C", 0.0, 0.8333, 0.3712], ["C", 0.0, 0.3333, 0.3712], ["H", 0.1667, 0.6667, 0.3474], ["H", 0.3333, 0.0, 0.3474], ["H", 0.1667, 0.1667, 0.3474], ["H", 0.3333, 0.5, 0.3474], ["H", 0.5, 0.8333, 0.3474], ["H", 0.5, 0.3333, 0.3474], ["H", 0.6667, 0.6667, 0.3474], ["H", 0.8333, 0.0, 0.3474], ["H", 0.6667, 0.1667, 0.3474], ["H", 0.8333, 0.5, 0.3474], ["H", 0.0, 0.8333, 0.3474], ["H", 0.0, 0.3333, 0.3474], ["Si", 0.0055, 0.4965, 0.9988], ["Si", 0.1694, 0.8329, 0.0015], ["Si", 0.0001, 0.9935, 0.9989], ["Si", 0.1733, 0.3307, 0.9978], ["Si", 0.3363, 0.662, 0.9995], ["Si", 0.331, 0.1622, 0.9995], ["Si", 0.5015, 0.4984, 0.0017], ["Si", 0.666, 0.8296, 0.9991], ["Si", 0.4991, 0.9952, 0.0002], ["Si", 0.6678, 0.3327, 0.0007], ["Si", 0.8358, 0.664, 0.003], ["Si", 0.8356, 0.1643, 0.9979], ["C", 0.1701, 0.6651, 0.0129], ["C", 0.3346, 0.9987, 0.0144], ["C", 0.1654, 0.1626, 0.0131], ["C", 0.3347, 0.4977, 0.014], ["C", 0.5002, 0.8295, 0.0138], ["C", 0.4993, 0.3296, 0.0139], ["C", 0.6689, 0.6653, 0.0147], ["C", 0.8342, 0.9971, 0.0125], ["C", 0.6677, 0.1644, 0.0126], ["C", 0.8378, 0.497, 0.0142], ["C", 0.0025, 0.8306, 0.0147], ["C", 0.0041, 0.3303, 0.0124], ["Si", 0.1674, 0.6662, 0.0557], ["Si", 0.3335, 1.0, 0.0561], ["Si", 0.1658, 0.1661, 0.0554], ["Si", 0.3332, 0.4995, 0.0559], ["Si", 0.4998, 0.8323, 0.0558], ["Si", 0.4994, 0.3322, 0.056], ["Si", 0.6668, 0.6668, 0.0563], ["Si", 0.8336, 0.9998, 0.0551], ["Si", 0.6669, 0.1662, 0.0554], ["Si", 0.8345, 0.499, 0.0561], ["Si", 0.0006, 0.8333, 0.0564], ["Si", 0.0008, 0.3324, 0.055], ["C", 0.1667, 0.5, 0.0698], ["C", 0.3333, 0.8333, 0.0698], ["C", 0.1667, 1.0, 0.0698], ["C", 0.3333, 0.3333, 0.0698], ["C", 0.5, 0.6667, 0.0698], ["C", 0.5, 0.1667, 0.0698], ["C", 0.6667, 0.5, 0.0698], ["C", 0.8333, 0.8333, 0.0698], ["C", 0.6667, 1.0, 0.0698], ["C", 0.8333, 0.3333, 0.0698], ["C", 0.0, 0.6667, 0.0698], ["C", 0.0, 0.1667, 0.0698], ["Si", 0.1667, 0.5, 0.1119], ["Si", 0.3333, 0.8333, 0.1119], ["Si", 0.1667, 1.0, 0.1119], ["Si", 0.3333, 0.3333, 0.1119], ["Si", 0.5, 0.6667, 0.1119], ["Si", 0.5, 0.1667, 0.1119], ["Si", 0.6667, 0.5, 0.1119], ["Si", 0.8333, 0.8333, 0.1119], ["Si", 0.6667, 1.0, 0.1119], ["Si", 0.8333, 0.3333, 0.1119], ["Si", 0.0, 0.6667, 0.1119], ["Si", 0.0, 0.1667, 0.1119], ["C", 0.1667, 0.6667, 0.1259], ["C", 0.3333, 0.0, 0.1259], ["C", 0.1667, 0.1667, 0.1259], ["C", 0.3333, 0.5, 0.1259], ["C", 0.5, 0.8333, 0.1259], ["C", 0.5, 0.3333, 0.1259], ["C", 0.6667, 0.6667, 0.1259], ["C", 0.8333, 0.0, 0.1259], ["C", 0.6667, 0.1667, 0.1259], ["C", 0.8333, 0.5, 0.1259], ["C", 0.0, 0.8333, 0.1259], ["C", 0.0, 0.3333, 0.1259], ["Si", 0.1667, 0.6667, 0.1679], ["Si", 0.3333, 0.0, 0.1679], ["Si", 0.1667, 0.1667, 0.1679], ["Si", 0.3333, 0.5, 0.1679], ["Si", 0.5, 0.8333, 0.1679], ["Si", 0.5, 0.3333, 0.1679], ["Si", 0.6667, 0.6667, 0.1679], ["Si", 0.8333, 0.0, 0.1679], ["Si", 0.6667, 0.1667, 0.1679], ["Si", 0.8333, 0.5, 0.1679], ["Si", 0.0, 0.8333, 0.1679], ["Si", 0.0, 0.3333, 0.1679], ["C", 1.0, 0.5, 0.1818], ["C", 0.1667, 0.8333, 0.1818], ["C", 0.0, 0.0, 0.1818], ["C", 0.1667, 0.3333, 0.1818], ["C", 0.3333, 0.6667, 0.1818], ["C", 0.3333, 0.1667, 0.1818], ["C", 0.5, 0.5, 0.1818], ["C", 0.6667, 0.8333, 0.1818], ["C", 0.5, 1.0, 0.1818], ["C", 0.6667, 0.3333, 0.1818], ["C", 0.8333, 0.6667, 0.1818], ["C", 0.8333, 0.1667, 0.1818], ["Si", 1.0, 0.5, 0.2238], ["Si", 0.1667, 0.8333, 0.2238], ["Si", 0.0, 0.0, 0.2238], ["Si", 0.1667, 0.3333, 0.2238], ["Si", 0.3333, 0.6667, 0.2238], ["Si", 0.3333, 0.1667, 0.2238], ["Si", 0.5, 0.5, 0.2238], ["Si", 0.6667, 0.8333, 0.2238], ["Si", 0.5, 1.0, 0.2238], ["Si", 0.6667, 0.3333, 0.2238], ["Si", 0.8333, 0.6667, 0.2238], ["Si", 0.8333, 0.1667, 0.2238], ["C", 0.1667, 0.6667, 0.2379], ["C", 0.3333, 0.0, 0.2379], ["C", 0.1667, 0.1667, 0.2379], ["C", 0.3333, 0.5, 0.2379], ["C", 0.5, 0.8333, 0.2379], ["C", 0.5, 0.3333, 0.2379], ["C", 0.6667, 0.6667, 0.2379], ["C", 0.8333, 0.0, 0.2379], ["C", 0.6667, 0.1667, 0.2379], ["C", 0.8333, 0.5, 0.2379], ["C", 0.0, 0.8333, 0.2379], ["C", 0.0, 0.3333, 0.2379], ["H", 0.1667, 0.6667, 0.2616], ["H", 0.3333, 0.0, 0.2616], ["H", 0.1667, 0.1667, 0.2616], ["H", 0.3333, 0.5, 0.2616], ["H", 0.5, 0.8333, 0.2616], ["H", 0.5, 0.3333, 0.2616], ["H", 0.6667, 0.6667, 0.2616], ["H", 0.8333, 0.0, 0.2616], ["H", 0.6667, 0.1667, 0.2616], ["H", 0.8333, 0.5, 0.2616], ["H", 0.0, 0.8333, 0.2616], ["H", 0.0, 0.3333, 0.2616], ["O", 0.3192, 0.651, 0.8572], ["O", 0.8345, 0.6598, 0.9657], ["O", 0.451, 0.0579, 0.7415], ["O", 0.4745, 0.8875, 0.698], ["Er", 0.5872, 0.0724, 0.8203], ["O", 0.2688, 0.3554, 0.8588], ["Al", 0.0247, 0.9805, 0.7226], ["Al", 0.8933, 0.1632, 0.745], ["O", 0.1418, 0.9675, 0.6971], ["O", 0.0154, 0.1422, 0.8395], ["O", 0.3877, 0.3579, 0.9163], ["O", 0.8563, 0.2005, 0.6469], ["O", 0.6231, 0.1964, 0.9036], ["O", 0.8119, 0.9915, 0.8727], ["Al", 0.7314, 0.566, 0.838], ["O", 0.1967, 0.4962, 0.9119], ["Al", 0.5204, 0.9355, 0.7356], ["Al", 0.5035, 0.8402, 0.6628], ["O", 0.6555, 0.3678, 0.6442], ["O", 0.2433, 0.4292, 0.7482], ["O", 0.5667, 0.8664, 0.8143], ["O", 0.0005, 0.2086, 0.7784], ["O", 0.5665, 0.4688, 0.8588], ["Al", 0.8794, 0.9264, 0.8441], ["Er", 0.8764, 0.0099, 0.9231], ["O", 0.8643, 0.9272, 0.8038], ["O", 0.8057, 0.3237, 0.8034], ["Al", 0.5171, 0.7874, 0.9353], ["Al", 0.0901, 0.3985, 0.7709], ["Er", 0.6564, 0.8066, 0.7785], ["O", 0.1067, 0.5174, 0.7994], ["O", 0.4892, 0.2299, 0.6951], ["O", 0.7152, 0.0144, 0.747], ["Al", 0.4342, 0.4847, 0.7566], ["O", 0.6718, 0.514, 0.6893], ["O", 0.6773, 0.3589, 0.9641], ["Al", 0.8053, 0.4959, 0.6657], ["O", 0.921, 0.8367, 0.9131], ["O", 0.65, 0.8393, 0.6468], ["Al", 0.037, 0.082, 0.7957], ["Er", 0.4184, 0.3616, 0.8217], ["O", 0.836, 0.169, 0.9616], ["O", 0.2206, 0.1509, 0.8082], ["O", 0.3523, 0.6634, 0.6478], ["O", 0.1669, 0.8373, 0.9635], ["O", 0.7967, 0.7387, 0.8512], ["O", 0.3347, 0.7959, 0.9192], ["Al", 0.9156, 0.1976, 0.8625], ["O", 0.6615, 0.5004, 0.8028], ["O", 0.2058, 0.3393, 0.9619], ["O", 0.6516, 0.82, 0.9632], ["O", 0.4829, 0.9796, 0.8688], ["Al", 0.9883, 0.7908, 0.9436], ["O", 0.8563, 0.3956, 0.6907], ["Al", 0.6767, 0.065, 0.8868], ["O", 0.1966, 0.8166, 0.8664], ["Al", 0.9795, 0.361, 0.6663], ["Al", 0.3411, 0.799, 0.8783], ["O", 0.3212, 0.0513, 0.9142], ["O", 0.8797, 0.2067, 0.9019], ["O", 0.4627, 0.4818, 0.6449], ["Al", 0.67, 0.5125, 0.9496], ["O", 0.4791, 0.976, 0.9642], ["O", 0.3599, 0.1864, 0.6462], ["O", 0.8842, 0.61, 0.7328], ["Al", 0.4547, 0.1208, 0.8865], ["O", 0.1186, 0.1373, 0.9032], ["Er", 0.9707, 0.7309, 0.8787], ["O", 0.1372, 0.4369, 0.69], ["O", 0.7434, 0.1696, 0.8525], ["O", 0.0764, 0.0004, 0.7606], ["O", 0.034, 0.6666, 0.9206], ["O", 0.4475, 0.7939, 0.7613], ["O", 0.4182, 0.3075, 0.7536], ["O", 0.0202, 0.4979, 0.9621], ["O", 0.9529, 0.3551, 0.7432], ["O", 0.0283, 0.3937, 0.8559], ["Al", 0.7525, 0.6462, 0.7182], ["O", 0.6904, 0.3373, 0.7483], ["Al", 0.2994, 0.478, 0.664], ["Er", 0.3471, 0.0167, 0.6777], ["O", 0.1584, 0.8542, 0.6474], ["Al", 0.3358, 0.4773, 0.9368], ["Al", 0.4957, 0.3652, 0.6708], ["O", 0.0662, 0.9513, 0.8524], ["Al", 0.5188, 0.2465, 0.7323], ["O", 0.1528, 0.3556, 0.642], ["Al", 0.5381, 0.503, 0.8959], ["Al", 0.0011, 0.8591, 0.6682], ["Al", 0.2639, 0.1793, 0.9282], ["Al", 0.231, 0.9587, 0.8418], ["O", 0.9738, 0.4975, 0.644], ["O", 0.0224, 0.154, 0.7193], ["O", 0.4869, 0.6255, 0.915], ["Al", 0.1828, 0.3346, 0.7135], ["O", 0.4783, 0.9744, 0.6444], ["O", 0.9968, 0.9651, 0.9629], ["Er", 0.3002, 0.061, 0.7755], ["O", 0.345, 0.386, 0.6928], ["O", 0.512, 0.5044, 0.9651], ["O", 0.5102, 0.2127, 0.8008], ["Er", 0.8197, 0.3204, 0.9314], ["Al", 0.1649, 0.1573, 0.8638], ["Al", 0.207, 0.4727, 0.8714], ["O", 0.8672, 0.6771, 0.6478], ["O", 0.6078, 0.6278, 0.743], ["Al", 0.1619, 0.6175, 0.9345], ["O", 0.4277, 0.5472, 0.7937], ["O", 0.8738, 0.8284, 0.7042], ["Al", 0.6781, 0.3587, 0.7874], ["O", 0.3439, 0.1392, 0.8587], ["O", 0.3344, 0.6474, 0.9615], ["O", 0.3197, 0.1438, 0.9635], ["O", 0.6354, 0.9383, 0.9151], ["O", 0.309, 0.9199, 0.8107], ["Al", 0.9519, 0.4458, 0.8259], ["Er", 0.3435, 0.7059, 0.8051], ["Al", 0.8581, 0.4392, 0.7283], ["O", 0.6955, 0.5213, 0.9124], ["O", 0.8884, 0.5509, 0.8441], ["O", 0.9897, 0.9859, 0.6459], ["Al", 0.3345, 0.9458, 0.9422]]}, "definitions": "The barrier for holes is the channel's valence edge less the insulator's, and that for electrons is the insulator's conduction edge less the channel's. By our own rule, the glass's valence edge passes over one filled level for every 20 anions, which in oxides usually puts it 0.2 to 0.7 eV under the highest, and with nitrogen can put it further. Its conduction edge passes over up to as many empty levels that are spread over fewer than ten atoms.", "run_times": ["r²SCAN and HSE06 on the channel's crystal in our DFT code (8 atoms): 8 s on 16 vCPUs (Intel Xeon).", "melt, quench and vibrations of the glass with PET-MAD, 6 runs (115 atoms): 2,138 to 3,420 s each on 4 vCPUs (AMD EPYC).", "r²SCAN relaxation of the glass in our DFT code, 6 runs (115 atoms): 118 to 234 s each on 16 vCPUs (AMD EPYC, Intel Xeon).", "levels of the glass in our DFT code, once with HSE06 and twice with dielectric-dependent PBE0, 6 runs (115 atoms): 159 to 412 s each on 16 vCPUs (AMD EPYC, Intel Xeon).", "melt and quench of the insulator on the channel with PET-MAD, 10 runs (290 atoms): 1,156 to 3,574 s each on 16 vCPUs (AMD EPYC, Intel Xeon).", "r²SCAN relaxation of the stack in our DFT code, 10 runs (386 atoms): 184 to 381 s each on 16 vCPUs (AMD EPYC, Intel Xeon)."]}